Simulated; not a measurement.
{"formula": "InVF3", "space_group": "Pm-3m", "property": "lattice thermal conductivity", "of": {"temperature_K": 300}, "method": {"name": "the phonons' Boltzmann equation with three-phonon, four-phonon and isotope scattering but none by spins, and wave-like tunnelling between branches, on forces from r²SCAN+U", "program": "The DFT code, phono3py 4.13 and FourPhonon 1.3, with our own scripts for the force constants", "known_error": "In our tests near 300 K, some in PBEsol, crystals that were too anharmonic for this method or had imaginary modes came out at 0.3 to 4 times the measured value."}, "notes": ["The crystal is taken as perfectly ordered, and any mixing of its elements on one kind of site, as in a solid solution, would usually lower the conductivity, and greatly if their masses differ widely.", "The forces are those of the antiferromagnetic state that was calculated, at 0 K. Heat that the spins carry is left out, and so is their scattering of phonons. That scattering would lower the lattice's part, above all where the spins are disordered. In our test at 300 K, MnF₂, MnO and MnTe, and NiO and Fe₂O₃ with a U, came out at 0.7 to 1.4 times their measured conductivities, but Cr₂O₃ at 3.4 times.", "Wavevectors q are in the reciprocal axes of the conventional cell.", "The remaining notes are on the crystal's structure and ground state.", "In our tests on five chlorides and bromides, the gap in r²SCAN with a U was up to 1.5 eV too narrow. We have tested no fluoride, whose gap may be several eV too narrow.", "r²SCAN+U can choose the wrong magnetic order, or give one to a crystal that really has none."], "caution": "Some of these results are doubtful; see the notes after them.", "values": {"conductivity_W_per_m_K": null}, "structure": {"cell": {"a": 4.187}, "sites": [["In", "1a", 0, 0, 0], ["V", "1b", 0.5, 0.5, 0.5], ["F", "3c", 0, 0.5, 0.5]], "relaxed_in": "r²SCAN+U (U = 1 eV on V)", "starting_structure": "a calculated one from the Alexandria database"}, "ground_state": {"method": "r²SCAN+U", "program": "dft", "energy_above_hull_meV_per_atom": 61, "magnetic_order": "antiferromagnetic"}, "notes_on_the_results": {"notes": ["The conductivity isn't settled, since at 300 K the calculated widths of its phonons are on average 36.5% of their frequencies, counting none as over 100%, and we trust this perturbation theory only up to 8%. Without four-phonon scattering, whose calculated rates are unsure once they are so high, the mean width would be 8.0%. The fitted force constants give no imaginary phonon.", "The solution itself came to 1.14 W/(m K), as a mean over directions. That and the figures below may be far off, and count as no values. In our tests, crystals that were too anharmonic mostly came out at 0.4 to 0.9 times their measured conductivities, but CuI at 4 times. The force constants were fitted to the forces in 46 randomly displaced supercells, with Born charges found by perturbation theory with PBEsol+U, on the crystal as relaxed in that, with a U of 2.4 eV on V.", "The heat capacity is 2.56 MJ/(m³ K). In displacements as large as classical thermal motion's, the cubic forces are 24% of the harmonic ones. The strongest bonds set that figure, which says little of a loosely held atom. Over all the modes, most of which carry little heat, the phonons' widths are on average 36.5% of their frequencies, and would be 8.0% without four-phonon scattering. Four-phonon collisions make 36% of the scattering of those that carry the heat.", "Half of the heat is carried by phonons below 215 cm⁻¹, and nine tenths below 283, in a spectrum that reaches 497 and whose widest gap runs from 328 to 404. Half is carried by free paths of over 0.94 nm, in modes that hold 6.8% of the heat capacity. Half is carried by phonons that are faster than 3.5 km/s, and half by those that live longer than 0.27 ps. These medians follow whichever modes still carry the heat, so more scattering can raise them.", "By frequency, 76% of the heat is carried below 250 cm⁻¹, and from there, in steps of 50 cm⁻¹, the shares are 18 and 3%, with 3% above 350. By branch, counted from the lowest at each wavevector, the first 6 carry 1, 1, 3, 3, 5 and 5%, and the other 9 together 82%.", "These are the 8 modes with the largest shares of the heat on this mesh of 2,197 wavevectors, each with its number of equivalent wavevectors, its frequency, speed and lifetime, and their joint share: branch 10 at q = (6/13, 5/13, 3/13), ×48, 208 cm⁻¹, 5.7 km/s, 0.29 ps, 1.9%; branch 10 at q = (6/13, 5/13, 4/13), ×48, 242 cm⁻¹, 5.2 km/s, 0.35 ps, 1.9%; branch 10 at q = (6/13, 4/13, 3/13), ×48, 210 cm⁻¹, 5.4 km/s, 0.30 ps, 1.7%; branch 11 at q = (6/13, 4/13, 3/13), ×48, 244 cm⁻¹, 5.0 km/s, 0.34 ps, 1.6%; branch 11 at q = (6/13, 4/13, 2/13), ×48, 245 cm⁻¹, 4.8 km/s, 0.35 ps, 1.6%; branch 11 at q = (6/13, 4/13, 1/13), ×48, 246 cm⁻¹, 4.8 km/s, 0.35 ps, 1.5%; branch 10 at q = (5/13, 4/13, 3/13), ×48, 212 cm⁻¹, 5.2 km/s, 0.27 ps, 1.4%; branch 11 at q = (5/13, 4/13, 3/13), ×48, 246 cm⁻¹, 4.8 km/s, 0.31 ps, 1.4%. The modes nearest Γ also stand for the longer waves that the mesh misses, so their shares, and those of the lowest frequencies, depend on the mesh. The four-phonon rates are sampled at random, so the lifetime and share of a mode that is scattered mostly that way can be far off.", "It would be 79% higher without four-phonon scattering, the same with one isotope of each element, and 1% lower by relaxation times, which treat every collision as resisting the flow. The rise without four-phonon scattering is more than those collisions' share suggests, partly since it rests on modes with little other scattering, which are sampled coarsely. Tunnelling between modes gives 42% of it, or 0.48 W/(m K), which is left out of the shares of the heat above. In grains of 100 nm, whose walls scatter every phonon, it is 1.13 W/(m K), or 99% as much. That includes 0.48 W/(m K) of tunnelling, which was calculated again with the walls' scattering added to the modes' widths. Of the heat in those grains, tunnelling aside, half is carried below 215 cm⁻¹ and nine tenths below 283, and the lowest three branches carry 5%. Tunnelling isn't calculated again for the mean values without four-phonon scattering and with one isotope of each element, but is held at 0.48 W/(m K).", "By the fitted force constants, the lowest optical mode at Γ is 29 cm⁻¹, with 46% of its kinetic energy on In, 41% on F and 13% on V; and the lowest mode of the waves that double the cell, at X, is 24 cm⁻¹, moving the atoms mostly across the wavevector, with 97% of its kinetic energy on In. Under 40 cm⁻¹ the fit can be off by tens of cm⁻¹, and can hide a weak instability. A mode can be low because its atoms are heavy, so these shares needn't show which atom is held most loosely.", "At 300 K its phonons are strongly damped. Heat then also shifts their frequencies, which is left out, and can change the value by a third or more.", "A separate calculation of its harmonic spectrum, by frozen waves, found no imaginary mode at its own wavevectors."]}, "run_times": {"this_property": ["Drawing of randomly displaced supercells: 1 s on 4 vCPUs (AMD EPYC).", "r²SCAN+U single point, 50 runs (spin-polarised): from 7 s (30 atoms, 18 k-points) to 29 s (50 atoms, 12 k-points) on 16 vCPUs, summing to 15 min.", "PBEsol+U single point (10 atoms, 4×4×4 k-mesh, spin-polarised): 6 s on 4 vCPUs (AMD EPYC).", "PBEsol+U relaxation, 2 runs (10 atoms, spin-polarised): 11 s (4×4×4 k-mesh, 5 steps) and 11 s (7×7×7 k-mesh, 2 steps) on 4 vCPUs (AMD EPYC).", "PBEsol+U single point with band energies, 3 runs (10 atoms, 7×7×7 k-mesh, spin-polarised): from 8 s (bands at 12 k-points) to 11 s (bands at 33 k-points) on 4 vCPUs (AMD EPYC), summing to 29 s.", "PBEsol+U DFPT permittivity and Born charges with their ground state (10 atoms, 6×6×6 k-mesh, further k-points of its own for the field's response, spin-polarised): 16 s on 16 vCPUs (AMD EPYC).", "phono3py and FourPhonon, phonon Boltzmann transport with three-phonon scattering and randomly sampled four-phonon processes, after a fit of force constants to given forces (5 atoms, 2,197 three-phonon q-points): 73 s on 16 vCPUs (AMD EPYC).", "Together these used 4.4 vCPU-hours."]}}